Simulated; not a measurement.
{"formula": "FeSb2", "space_group": "Pnnm", "property": "Bader charges", "method": {"name": "r²SCAN, with Bader's analysis of the density", "program": "our DFT code", "known_error": "In our tests on over 100 crystals, our DFT code's and VASP's mean charges of an element differed by 0.01 e in the median, and by about 0.3 e at most, in perchlorates, where our DFT code's match a calculation with all the electrons."}, "notes": ["Sites are numbered by element in the order of the structure's list, and are given only where an element's atoms differ by 0.05 e or more.", "A range is over the atoms of one site, which the magnetic order or its distortion makes unlike.", "A Bader charge is not an oxidation state: in a salt it's usually smaller, and in an alloy it also counts how the atoms share the space.", "Our own script averages the atoms' charges, and gives any maximum of the density on a bond between two like atoms of a non-metal or metalloid to those atoms.", "Electrons between the atoms, as in an electride, count as an atom's unless the density has a maximum there.", "The values leave out spin–orbit coupling.", "The remaining notes are on the crystal's structure and ground state.", "r²SCAN puts the magnetic metals Cr, Fe and Co too low in energy beside many of their compounds, so one that has been made can seem unstable, most of all where that element is among its competing phases.", "A non-collinear magnetic order, of which none was calculated, may be lower.", "r²SCAN can give a metal moments that are too large, or that the real one lacks, and can choose the wrong order."], "caution": "The crystal's structure or ground state is in some doubt; see the notes after the results.", "values": {"mean_charges_e": {"Fe": 0.1, "Sb": -0.05}, "charges_of_unlike_sites_e": {"Fe": {"from": 0.04, "to": 0.16}}, "mean_basin_volumes_Å3": {"Fe": 13.3, "Sb": 25.0}}, "structure": {"cell": {"a": 5.706, "b": 6.538, "c": 3.398}, "sites": [["Fe", "2a", 0, 0, 0], ["Sb", "4g", 0.1959, 0.3587, 0]], "relaxed_in": "r²SCAN", "starting_structure": "a measured one from the Crystallography Open Database"}, "ground_state": {"method": "r²SCAN", "program": "our DFT code", "energy_above_hull_meV_per_atom": 72, "magnetic_order": "antiferromagnetic"}, "notes_on_the_results": {"notes": ["The remaining notes are on the crystal's structure and ground state.", "Its cell's c ends 6% longer than in the measured structure from which it began, which is beyond the usual error.", "In its magnetic order, a distortion strains the crystal by up to 0.2% and shifts atoms by up to 0.07 Å, which is averaged out in the structure that is given."]}, "run_times": {"this_property": ["Our DFT code, r²SCAN single point with Bader charges (24 atoms, 224 k-points, spin-polarised): 2.4 min on 16 vCPUs (AMD EPYC)."]}}